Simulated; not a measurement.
{"formula": "Ti2FeCoSb2", "space_group": "P-4m2", "property": "magnetic moments under pressure", "method": {"name": "r²SCAN, from cells of slightly less and more volume with the shape and atoms relaxed, at 0 K", "program": "dft", "known_error": "In our tests of r²SCAN on three strongly magnetic metals, the net moment's fall with pressure was within 12% of the measured one in two of them, but three times too small in YFe₂, and in 29 crystals whose d ln m/d ln V was 1 or more, another meta-GGA found no magnetic order in half, and typically differed by a factor of two in the rest."}, "notes": ["The values leave out spin–orbit coupling.", "The remaining notes are on the crystal's structure and ground state.", "r²SCAN puts the magnetic metals Cr, Fe and Co too low in energy beside many of their compounds, so one that has been made can seem unstable, most of all where that element is among its competing phases.", "r²SCAN can give a metal moments that are too large, or that the real one lacks, and can choose the wrong order."], "values": {"log_moment_slope_with_log_volume": 3.05, "hydrostatic_bulk_modulus_GPa": 129}, "structure": {"cell": {"a": 4.178, "c": 5.93}, "sites": [["Ti", "2g", 0, 0.5, 0.2562], ["Fe", "1a", 0, 0, 0], ["Co", "1c", 0.5, 0.5, 0.5], ["Sb", "2g", 0, 0.5, 0.7517]], "relaxed_in": "r²SCAN", "starting_structure": "a calculated one from the Open Quantum Materials Database"}, "ground_state": {"method": "r²SCAN", "program": "dft", "energy_above_hull_meV_per_atom": 28, "magnetic_order": "antiferromagnetic"}, "notes_on_the_results": {"notes": ["With 2% less and more volume (steps of 0.02 in ln V), and the shape and atoms relaxed, in the same magnetic order, the pressure changes by +2.70 and −2.44 GPa, which is a bulk modulus of 129 GPa. Each 1% of volume changes a by 0.32% and c by 0.35%.", "The integral of the spin density's size, which is 0.55 μB per atom, changes by −5.96% when squeezed and by +6.22% when stretched, so d ln m/d ln V is 3.05."]}, "run_times": {"this_property": ["r²SCAN relaxation in a fixed cell, 5 runs (12 atoms, 432 k-points, spin-polarised): from 36 s (1 step) to 80 s (4 steps) on 16 vCPUs (Intel Xeon), summing to 5.5 min."]}}